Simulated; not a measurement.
{"material": "amorphous SiO₂/largely crystalline HfO₂ with an oxide layer of 75% Mg and 25% Ca", "family": "dipole layers between amorphous silica and largely crystalline hafnia", "design": {"dopant": "Mg", "codopant": "Ca", "share": 25}, "added_cations_1e14_per_cm2": {"Ca": 1.81, "Mg": 5.44}, "method": "Learned potentials made this structure. NEP89 quenched the two films, and PET-MAD relaxed them, and then, with every mass set to 25 u, melted the middle of the stack at 5000 K, held it at 3200 K for 4.5 ps, cooled it to 1400 K in 9 ps and then to 100 K, and relaxed it. r²SCAN at 500 eV (PAW, Γ point, dipole correction) then relaxed it for up to 12 steps, towards 0.12 eV/Å. Atoms tagged 0 stayed where the potentials put them, and those tagged 2 moved as one body. The undoped stacks' and crystalline oxides' values were calculated beforehand in the DFT code, with the same PAW files. A threshold shift is the vacuum step of a blank, which is the same stack with a layer of HfO₂, less this stack's.", "check_against_measurements": "This method missed its check: for six elements, differences between mean shifts were 0.32 V off, where 0.25 was allowed and predicting no change gives 0.44. That supports a large change's direction, and not its size. The other quantities are unchecked. No measured shift was compared for Ca.", "limits": "There is no silicon channel, gate metal or fixed charge, and the layer was put at the interface by hand. The potentials have no explicit long-range electrostatics. PET-MAD's energies favour large dipoles more than r²SCAN's do, so it probably exaggerates differences between layers. The slab's free faces can set its gap. The melt's height is fixed by an assumed volume for each oxide, which the added thickness mostly repeats.", "note": "This is one small glass. Its step scatters from glass to glass by 0.6 to 1.2 V, depending on the layer, so only the mean of many is a prediction. A state's shares are as the DFT code divides it among the atoms, and another division would give other shares.", "zero_of_the_shifts": "The blank only adds HfO₂ to HfO₂, which should shift nothing, yet its vacuum step lies 0.26 ± 0.05 V from that of the stack with no layer, for an unknown cause. So the zero of these shifts is unsure by about that much, and those from the blank were mostly more negative than the measured ones.", "threshold_shift_of_all_cells_V": {"mean": -0.391, "standard_error": 0.074, "cells": 128, "mean_from_the_stack_with_no_layer": -0.126}, "r2SCAN": {"vacuum_step_hafnia_less_silica_eV": -0.134, "slab_gap_eV": 3.779, "highest_filled_state_shares": {"Si": 0.03, "O": 0.95, "Hf": 0.01, "Mg": 0.02, "Ca": 0.0}, "lowest_empty_state_shares": {"Si": 0.23, "O": 0.64, "Hf": 0.01, "Mg": 0.04, "Ca": 0.08}, "threshold_shift_V": -1.887, "largest_force_left_eV_per_angstrom": 0.4, "dopants": {"Ca": {"effective_coordination_number": 3.78, "oxygen_bond_angstrom": 2.251, "share_of_its_oxygens_on_Si": 0.38, "share_of_its_oxygens_on_Hf": 0.62}, "Mg": {"effective_coordination_number": 4.2, "oxygen_bond_angstrom": 2.02, "share_of_its_oxygens_on_Si": 0.35, "share_of_its_oxygens_on_Hf": 0.7}}, "Si_O_Si_bridges": 43, "oxygens_on_one_Si": 10, "O_O_bonds": 0}, "structure_from_the_learned_potentials": {"cell_angstrom": [10.5, 10.5, 28.0], "elements": "Si O O Si O O Si O O O O O O O O O O O Si Si O Si O O O O Si Si O O Si O O Si Si O Si O Si Si O O O O Si Si O O O O O O O Si Si O O O Si Si Si O O Si O O O Si O O O Si O Hf Hf O Hf O O O Hf O O Hf O O O O O O Hf Hf Hf O O O O Hf O Hf Hf O O Hf Hf O O Hf O Hf Hf O Hf O Hf O Hf O O O O O Hf O O Hf O O O Hf O O O O O O O O O O O Hf O Hf O Mg Mg O O O Mg O Mg Mg O O Ca O Ca Mg", "tags": "1101100101110010011011110110010001000101000001111001001000110110100010101112221221122122211212112222111212211222211211112211221211212112212211121111111111111111", "positions_angstrom": [[2.158, 0.297, 10.59], [3.161, 6.513, 9.767], [6.627, 9.704, 5.292], [9.102, 2.201, 11.748], [8.436, 6.421, 11.93], [6.718, 4.893, 7.486], [4.509, 2.993, 8.199], [5.851, 2.974, 9.18], [7.6, 8.615, 7.584], [0.996, 9.765, 10.17], [6.323, 4.959, 11.728], [6.813, 9.706, 10.065], [5.556, 5.339, 5.149], [1.045, 4.351, 5.81], [3.599, 10.229, 9.917], [8.348, 3.036, 8.15], [1.243, 9.675, 5.423], [7.884, 4.739, 9.842], [1.694, 6.193, 10.475], [0.204, 8.68, 6.2], [1.425, 6.039, 14.465], [7.121, 10.191, 11.647], [1.697, 2.616, 13.872], [9.109, 8.695, 9.752], [4.457, 6.346, 7.269], [8.399, 3.419, 12.586], [2.364, 6.859, 13.467], [7.862, 9.688, 6.369], [9.864, 2.401, 6.113], [1.338, 4.585, 10.345], [4.021, 10.445, 8.309], [7.293, 3.114, 5.701], [2.915, 6.08, 5.176], [0.877, 3.113, 9.788], [3.371, 5.82, 8.331], [4.822, 3.277, 6.62], [7.117, 3.914, 8.73], [7.844, 1.204, 11.364], [1.555, 5.878, 6.065], [7.388, 5.901, 10.851], [3.652, 4.265, 8.749], [3.831, 10.454, 5.188], [1.917, 5.953, 7.647], [3.85, 1.557, 8.398], [6.113, 4.17, 6.147], [1.175, 1.169, 13.285], [6.943, 7.115, 9.828], [1.745, 6.726, 11.957], [5.706, 0.007, 12.332], [1.891, 1.73, 6.041], [5.171, 9.845, 7.327], [1.892, 1.872, 10.182], [8.015, 0.734, 6.858], [0.844, 2.901, 6.546], [6.967, 4.114, 13.03], [9.223, 9.119, 5.691], [2.683, 10.059, 7.473], [0.941, 3.118, 8.159], [0.162, 8.612, 9.377], [7.585, 8.519, 9.252], [2.395, 0.167, 5.987], [3.719, 5.866, 13.413], [8.048, 9.221, 12.52], [8.362, 2.306, 6.679], [2.618, 8.42, 13.816], [4.749, 7.971, 5.27], [0.517, 7.113, 5.808], [4.431, 6.442, 5.654], [0.601, 7.106, 9.712], [0.293, 8.938, 7.807], [9.932, 2.76, 10.451], [5.069, 9.499, 5.728], [0.957, 0.325, 14.66], [6.334, 2.119, 18.75], [1.278, 9.144, 18.699], [3.734, 9.121, 21.032], [4.851, 7.372, 21.32], [6.216, 0.369, 22.793], [10.398, 3.88, 19.272], [3.732, 5.626, 21.032], [4.849, 0.371, 21.318], [4.221, 7.452, 15.609], [5.216, 2.162, 17.054], [7.514, 9.115, 22.421], [3.734, 2.123, 21.03], [5.032, 0.432, 19.192], [8.984, 5.618, 21.032], [6.26, 2.115, 20.834], [8.659, 0.365, 22.843], [2.715, 9.117, 17.031], [9.442, 7.277, 17.082], [2.266, 9.119, 22.425], [3.8, 3.891, 17.42], [3.41, 3.873, 22.844], [0.224, 8.958, 16.926], [5.053, 3.892, 19.146], [8.658, 3.864, 22.842], [4.848, 3.874, 21.318], [8.663, 7.367, 22.849], [7.511, 2.114, 22.419], [3.886, 0.347, 17.285], [5.437, 7.312, 19.099], [5.376, 5.519, 17.016], [2.263, 2.121, 22.42], [3.961, 7.454, 17.564], [0.967, 3.872, 22.794], [8.985, 9.115, 21.031], [7.92, 7.503, 13.543], [2.865, 5.687, 17.335], [10.103, 7.367, 21.324], [10.099, 3.866, 21.319], [1.014, 9.11, 20.841], [7.514, 5.616, 22.421], [7.509, 0.59, 18.468], [6.544, 9.303, 18.745], [3.415, 7.374, 22.851], [1.133, 2.136, 18.706], [10.404, 7.388, 19.13], [7.57, 3.614, 18.482], [8.107, 5.913, 17.701], [6.262, 9.113, 20.837], [6.222, 7.367, 22.794], [5.14, 5.907, 14.862], [4.055, 4.008, 15.31], [6.217, 3.87, 22.792], [2.263, 5.622, 22.424], [10.394, 0.323, 19.179], [1.01, 2.115, 20.836], [2.361, 3.799, 18.889], [1.317, 5.647, 18.733], [6.261, 5.617, 20.836], [2.595, 2.181, 16.957], [1.011, 5.615, 20.838], [10.327, 2.278, 17.082], [6.014, 7.653, 13.92], [3.409, 0.373, 22.843], [8.983, 2.114, 21.028], [2.472, 7.48, 19.013], [0.972, 7.366, 22.799], [0.968, 0.371, 22.794], [5.226, 9.228, 17.308], [6.517, 5.433, 18.671], [0.111, 5.568, 17.156], [10.099, 0.366, 21.319], [2.228, 0.461, 12.217], [9.302, 4.125, 17.691], [4.923, 2.196, 15.0], [2.368, 0.422, 18.749], [8.095, 8.632, 17.802], [8.997, 7.566, 15.149], [1.154, 2.01, 15.702], [5.902, 2.932, 13.38], [2.445, 4.402, 14.227], [1.546, 9.065, 15.367], [10.21, 1.382, 12.594], [4.214, 0.361, 15.245], [9.238, 0.168, 17.241], [7.062, 5.208, 14.228], [5.29, 1.929, 11.486], [4.531, 9.091, 14.285]]}, "structure_after_r2SCAN": {"cell_angstrom": [10.5, 10.5, 28.0], "elements": "Si O O Si O O Si O O O O O O O O O O O Si Si O Si O O O O Si Si O O Si O O Si Si O Si O Si Si O O O O Si Si O O O O O O O Si Si O O O Si Si Si O O Si O O O Si O O O Si O Hf Hf O Hf O O O Hf O O Hf O O O O O O Hf Hf Hf O O O O Hf O Hf Hf O O Hf Hf O O Hf O Hf Hf O Hf O Hf O Hf O O O O O Hf O O Hf O O O Hf O O O O O O O O O O O Hf O Hf O Mg Mg O O O Mg O Mg Mg O O Ca O Ca Mg", "tags": "1101100101110010011011110110010001000101000001111001001000110110100010101112221221122122211212112222111212211222211211112211221211212112212211121111111111111111", "positions_angstrom": [[2.151, 0.345, 10.529], [3.211, 6.554, 9.745], [6.627, 9.704, 5.292], [9.217, 2.238, 11.729], [8.622, 6.427, 11.816], [6.718, 4.893, 7.486], [4.509, 2.993, 8.199], [5.857, 2.984, 9.133], [7.6, 8.615, 7.584], [0.954, 9.844, 10.182], [6.4, 5.074, 11.718], [6.874, 9.731, 10.087], [5.556, 5.339, 5.149], [1.045, 4.351, 5.81], [3.582, 10.217, 9.911], [8.348, 3.036, 8.15], [1.243, 9.675, 5.423], [7.918, 4.76, 9.805], [1.773, 6.254, 10.503], [0.204, 8.68, 6.2], [1.79, 6.309, 14.497], [7.318, 10.2, 11.639], [2.096, 2.757, 13.725], [9.128, 8.696, 9.73], [4.457, 6.346, 7.269], [8.452, 3.428, 12.514], [2.694, 7.05, 13.407], [7.862, 9.688, 6.369], [9.864, 2.401, 6.113], [1.392, 4.647, 10.35], [4.021, 10.445, 8.309], [7.293, 3.114, 5.701], [2.915, 6.08, 5.176], [0.922, 3.182, 9.777], [3.371, 5.82, 8.331], [4.822, 3.277, 6.62], [7.117, 3.914, 8.73], [8.095, 1.13, 11.371], [1.555, 5.878, 6.065], [7.48, 5.934, 10.82], [3.652, 4.265, 8.749], [3.831, 10.454, 5.188], [1.917, 5.953, 7.647], [3.85, 1.557, 8.398], [6.113, 4.17, 6.147], [1.382, 1.344, 13.249], [6.97, 7.142, 9.824], [1.917, 6.809, 11.971], [5.932, -0.155, 12.472], [1.891, 1.73, 6.041], [5.171, 9.845, 7.327], [1.926, 1.926, 10.172], [8.015, 0.734, 6.858], [0.844, 2.901, 6.546], [7.014, 4.109, 12.923], [9.223, 9.119, 5.691], [2.683, 10.059, 7.473], [0.941, 3.118, 8.159], [0.177, 8.642, 9.382], [7.602, 8.535, 9.249], [2.395, 0.167, 5.987], [4.016, 6.032, 13.332], [8.32, 9.236, 12.449], [8.362, 2.306, 6.679], [3.017, 8.616, 13.661], [4.749, 7.971, 5.27], [0.517, 7.113, 5.808], [4.431, 6.442, 5.654], [0.671, 7.172, 9.762], [0.293, 8.938, 7.807], [9.986, 2.81, 10.415], [5.069, 9.499, 5.728], [1.274, 0.514, 14.63], [6.851, 2.346, 18.654], [1.764, 9.366, 18.615], [4.282, 9.36, 20.936], [5.4, 7.611, 21.225], [6.765, 0.608, 22.698], [10.901, 4.11, 19.17], [4.281, 5.865, 20.937], [5.397, 0.61, 21.223], [4.576, 7.674, 15.509], [5.677, 2.378, 16.977], [8.063, 9.354, 22.326], [4.282, 2.362, 20.935], [5.547, 0.653, 19.083], [9.533, 5.857, 20.937], [6.809, 2.354, 20.739], [9.207, 0.604, 22.748], [3.193, 9.357, 16.956], [9.929, 7.496, 16.965], [2.814, 9.358, 22.33], [4.266, 4.122, 17.398], [3.958, 4.112, 22.749], [0.711, 9.154, 16.815], [5.57, 4.114, 19.062], [9.207, 4.103, 22.747], [5.397, 4.113, 21.223], [9.212, 7.606, 22.754], [8.06, 2.354, 22.324], [4.364, 0.563, 17.234], [5.957, 7.558, 18.985], [5.843, 5.746, 16.912], [2.812, 2.361, 22.325], [4.445, 7.697, 17.483], [1.516, 4.111, 22.699], [9.534, 9.354, 20.936], [8.292, 7.533, 13.456], [3.358, 5.921, 17.285], [10.651, 7.606, 21.228], [10.647, 4.106, 21.224], [1.563, 9.349, 20.746], [8.062, 5.855, 22.326], [8.003, 0.823, 18.303], [7.05, 9.531, 18.619], [3.964, 7.613, 22.756], [1.622, 2.359, 18.625], [10.924, 7.629, 19.03], [8.042, 3.841, 18.271], [8.615, 6.187, 17.716], [6.81, 9.352, 20.742], [6.77, 7.606, 22.699], [5.454, 6.065, 14.806], [4.357, 4.217, 15.276], [6.766, 4.109, 22.697], [2.812, 5.861, 22.329], [10.907, 0.556, 19.064], [1.559, 2.354, 20.741], [2.86, 4.026, 18.833], [1.801, 5.889, 18.648], [6.81, 5.856, 20.741], [3.08, 2.392, 16.903], [1.56, 5.855, 20.743], [10.835, 2.506, 16.981], [6.417, 7.696, 13.868], [3.958, 0.612, 22.748], [9.532, 2.353, 20.933], [2.991, 7.73, 18.932], [1.52, 7.605, 22.704], [1.516, 0.61, 22.698], [5.724, 9.465, 17.167], [7.0, 5.669, 18.572], [0.6, 5.789, 17.071], [10.648, 0.605, 21.224], [2.391, 0.554, 12.159], [9.802, 4.344, 17.59], [5.258, 2.445, 15.038], [2.886, 0.644, 18.688], [8.594, 8.885, 17.657], [9.409, 7.63, 15.04], [1.676, 2.173, 15.642], [5.937, 2.938, 13.26], [2.746, 4.626, 14.206], [2.037, 9.253, 15.287], [10.414, 1.58, 12.623], [4.544, 0.602, 15.09], [9.75, 0.398, 17.103], [7.224, 5.117, 14.18], [4.612, 1.489, 12.202], [5.002, 9.231, 14.185]]}, "run_times": ["melt and quench of 2 cells with the learned potential PET-MAD, 64 runs (160 atoms): 2,763 to 6,867 s each on 4 vCPUs (AMD EPYC).", "r²SCAN relaxation, 128 runs (160 atoms): 96 to 1,149 s each on 16 vCPUs (AMD EPYC, Intel Xeon).", "HSE06 single point, 4 runs (160 atoms): 396 to 776 s each on 16 vCPUs (AMD EPYC, Intel Xeon)."]}